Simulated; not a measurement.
{"formula": "Cs2UO4", "space_group": "I4/mmm", "property": "effective masses", "method": {"name": "r²SCAN without spin–orbit coupling or phonons, as the bare bands' conductivity masses, averaged over each edge's carriers at 300 K", "program": "The DFT code and BoltzTraP2 26.3.1"}, "notes": ["A carrier's mass is the harmonic mean over directions.", "The distance to the next band is the least at one k-point, among the states within 0.1 eV of the edge.", "Values are capped at 50 mₑ. A heavier mass is only rough, and the interpolation's noise can make it far too light.", "In reality an actinide's 5f bands are much changed by spin–orbit coupling and by correlation, which are left out, so the figures for any edge that is made of them are only a rough guide.", "Coordinates of k are in the reciprocal axes of the conventional cell.", "The remaining notes are on the crystal's structure and ground state.", "Where empty 5f levels set the gap, that in r²SCAN can be far narrower than a hybrid functional's, and we haven't tested it against measurement.", "With spin–orbit coupling a gap in r²SCAN is usually too narrow, so it needn't be nearer the real one than the gap without."], "caution": "Some of these results are doubtful; see the notes after them.", "structure": {"cell": {"a": 4.404, "c": 14.974}, "sites": [["Cs", "4e", 0, 0, 0.3445], ["U", "2a", 0, 0, 0], ["O", "4c", 0, 0.5, 0], ["O", "4e", 0, 0, 0.1284]], "relaxed_in": "r²SCAN", "starting_structure": "a calculated one from the Materials Project"}, "values": {"electron_mass_mₑ": "over 50", "electron_masses_by_direction_mₑ": {"in the ab plane": "over 50", "along c": "over 50"}, "electron_density_of_states_mass_mₑ": 49, "effective_density_of_conduction_states_at_300_K_per_cm3": 8.7e+21, "conduction_bottom_at": "near k = (0.33, 0.33, 1)", "distance_to_the_next_conduction_band_eV": 0.07, "hole_mass_mₑ": 2.0, "hole_masses_by_direction_mₑ": {"in the ab plane": 2.7, "along c": 1.4}, "hole_density_of_states_mass_mₑ": 2.1, "effective_density_of_valence_states_at_300_K_per_cm3": 7.7e+19, "valence_top_at": "zone-boundary point k = (0, 0, 1)", "distance_to_the_next_valence_band_eV": 0.29}, "ground_state": {"method": "r²SCAN", "program": "dft", "energy_above_hull_meV_per_atom": 0, "magnetic_order": "none"}, "notes_on_the_results": {"notes": ["Electrons, whose edge lies at a point near k = (0.33, 0.33, 1): 370 mₑ in the ab plane and 710 along c, with a harmonic mean of 440. Their density-of-states mass, with all bands and valleys, is 49.4 mₑ. At the edge's own wavevector, the next band lies 0.32 eV higher. Among the states within 0.1 eV of the edge, that vertical distance falls to about 0.07 eV.", "HSE06 puts the conduction bottom at zone-boundary point k = (0.5, 0.5, 0.5), so the electrons' masses may differ from these."], "on_the_method": {"known_error": "We have no test on bands as narrow as its electrons', whose masses depend strongly on the functional, and whose real carriers often hop as small polarons."}}, "run_times": {"this_property": ["r²SCAN single point with band energies, 3 runs (7 atoms, 75 k-points): from 6 s (bands at 35 k-points) to 11 s (bands at 128 k-points) on 4 vCPUs (AMD EPYC), summing to 24 s.", "r²SCAN single point with band energies, 2 runs (7 atoms, 75 k-points, bands at 320 k-points): 7 to 9 s each on 16 vCPUs (AMD EPYC).", "BoltzTraP2, band interpolation and Boltzmann transport (7 atoms, 7 bands, 171 irreducible k-points): 5 s on 4 vCPUs (AMD EPYC).", "Together these used 6.2 vCPU-minutes."]}}